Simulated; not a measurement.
{"material": "AuSn₂ with Zn on 2 of 8 Au sites and Al on 5 of 16 Sn sites", "family": "alloyed compounds of solder joints and wire bonds", "design": {"compound": "AuSn2", "pad_additive": "Zn", "pad_percent": 30, "solder_additive": "Al", "solder_percent": 30}, "formula": "Au6Zn2Sn11Al5", "started_from": "a measured structure of the plain compound (Zeitschrift für Naturforschung B 61, 108, 2006; Crystallography Open Database 7209398)", "space_group_of_that_start": "Pbca", "method": "r²SCAN, at 0 K, with the cell and atoms relaxed and without spin–orbit coupling", "check_against_measurements": {"summary": "For plain compounds the change of volume passed its check against diffraction, where differences between two missed by 1.6 percentage points (root mean square, 106 crystals), or 2.1 for those of Fe and Co (19). So did an additive's effect on it in alloys without Fe or Co, missing by 0.8 in 10 series. The heat was compared with calorimetry on 52 crystals, and on 11 additions, whose effects it missed by 3.7 kJ for each mole of atoms, against a bar of 2.5, and the energy above rivals is unchecked.", "properties": {"change of volume": {"bar": "missed, with an error in an additive's effect of 1.01 percentage points in alloys with Fe or Co, the only ones that missed, against a bar of 1 and 1.7 for predicting no change", "least_change_taken_as_resolved": "2.2 percentage points"}, "heat of reaction": {"bar": "missed, with an error in a change of 11 kJ for each mole of atoms, against a bar of 8 and 27 for predicting no change", "least_change_taken_as_resolved": "11.1 kJ/mol of atoms"}}}, "warnings": "The compound is in the lowest of the ordered structures that were tried, which isn't always the one that is known, and it may form only when hot or under pressure. Most measured compounds of Cu, Ni, Fe and Co give out more heat than is calculated, so a positive heat needn't mean that one doesn't form. The rivals are the elements and a list of binary compounds, calculated in the same way, with no solid solutions or ternary compounds. Phonons aren't tested.", "volume_change_on_forming_from_the_solid_elements_percent": 4.35, "heat_of_formation_kJ_per_mole_of_atoms": -9.09, "energy_above_its_rivals_kJ_per_mole_of_atoms": 13.26, "rivals_lowest_mixture_by_shares_of_the_atoms": {"Sn": 0.222, "AuAl2": 0.313, "AuSn2": 0.354, "AuZn3": 0.111}, "largest_move_of_an_atom_on_relaxing_angstrom": 0.5, "largest_strain_of_the_cells_shape_percent": 2.6, "passes_the_test_of_stability": false, "test_of_stability": "On relaxing, no atom moves by over 0.6 Å and the cell's shape strains by at most 12%. The crystal also lies at most 5 kJ for each mole of atoms above its rivals, or, if the compound without additives already lies above its own rivals, at most 5 kJ more than that.", "volume_cubic_angstrom_per_atom": 22.472, "density_g_per_cm3": 8.477, "structure_before_relaxing": {"cell_angstrom": [[6.77, 0.0, 0.0], [0.0, 6.881, 0.0], [0.0, 0.0, 11.5546]], "symbols": ["Au", "Au", "Au", "Zn", "Au", "Au", "Zn", "Au", "Al", "Sn", "Sn", "Al", "Sn", "Al", "Al", "Sn", "Sn", "Sn", "Sn", "Al", "Sn", "Sn", "Sn", "Sn"], "fractional_positions": [[0.0118, 0.1081, 0.1165], [0.9882, 0.8919, 0.8835], [0.4882, 0.8919, 0.6165], [0.5118, 0.1081, 0.3835], [0.5118, 0.3919, 0.8835], [0.4882, 0.6081, 0.1165], [0.9882, 0.6081, 0.3835], [0.0118, 0.3919, 0.6165], [0.1291, 0.0278, 0.6723], [0.8709, 0.9722, 0.3277], [0.3709, 0.9722, 0.1723], [0.6291, 0.0278, 0.8277], [0.6291, 0.4722, 0.3277], [0.3709, 0.5278, 0.6723], [0.8709, 0.5278, 0.8277], [0.1291, 0.4722, 0.1723], [0.1474, 0.2488, 0.4106], [0.8526, 0.7512, 0.5894], [0.3526, 0.7512, 0.9106], [0.6474, 0.2488, 0.0894], [0.6474, 0.2512, 0.5894], [0.3526, 0.7488, 0.4106], [0.8526, 0.7488, 0.0894], [0.1474, 0.2512, 0.9106]]}, "structure_after_relaxing": {"cell_angstrom": [[6.707, 0.0778, -0.0513], [0.0778, 7.0283, 0.0635], [-0.0882, 0.1068, 11.4441]], "symbols": ["Au", "Au", "Au", "Zn", "Au", "Au", "Zn", "Au", "Al", "Sn", "Sn", "Al", "Sn", "Al", "Al", "Sn", "Sn", "Sn", "Sn", "Al", "Sn", "Sn", "Sn", "Sn"], "fractional_positions": [[-0.00487, 0.08941, 0.10566], [0.95848, 0.89302, 0.8629], [0.46237, 0.92194, 0.6179], [0.54637, 0.08892, 0.39762], [0.52094, 0.38825, 0.86977], [0.49729, 0.56532, 0.10977], [0.99361, 0.58849, 0.40371], [0.01754, 0.4171, 0.62626], [0.12381, 0.06298, 0.67806], [0.90495, 0.95006, 0.32848], [0.39106, 0.95018, 0.1613], [0.60482, 0.03794, 0.82485], [0.6435, 0.44205, 0.32785], [0.3489, 0.58283, 0.67349], [0.85724, 0.54484, 0.82457], [0.13251, 0.43169, 0.17984], [0.17191, 0.23032, 0.43038], [0.8573, 0.79262, 0.61107], [0.35547, 0.76133, 0.90424], [0.64266, 0.22989, 0.0677], [0.62088, 0.29822, 0.61796], [0.36594, 0.74391, 0.40229], [0.86242, 0.72365, 0.07717], [0.12489, 0.26507, 0.89704]]}, "additives_sites": "One ordered arrangement, the lowest that the learned potential PET-MAD found on relaxing candidates. It also gave the starting volume.", "run_times": ["search of arrangements with the learned potential PET-MAD (24 atoms): 122 s on 16 vCPUs (Intel Xeon).", "r²SCAN relaxation of the cell (24 atoms): 2,257 s on 16 vCPUs (Intel Xeon).", "r²SCAN relaxation of the cell (24 atoms): 1,280 s on 60 vCPUs (Intel Xeon).", "r²SCAN bands in the DFT code (24 atoms): 135 s on 60 vCPUs (Intel Xeon)."]}